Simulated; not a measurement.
{"formula": "Sr5CaMg6", "space_group": "Immm", "property": "electric field gradients and quadrupole couplings", "method": {"name": "r²SCAN", "program": "dft", "known_error": "In our tests on 74 crystals, 83 quadrupole couplings of various elements lay typically 10% from the measured ones, and within 25% four times in five, though small ones can be far off."}, "notes": ["The gradients are for atoms at rest. Vzz is the tensor's principal value of largest size. A coupling is the size of eQVzz/h, for the isotope's tabulated quadrupole moment Q (Stone, IAEA, INDC(NDS)-0833, 2021). A site's number counts its element's sites in the structure's order."], "caution": "Some of these results are doubtful; see the notes after them.", "structure": {"cell": {"a": 5.874, "b": 8.345, "c": 17.628}, "sites": [["Sr", "2a", 0, 0, 0], ["Sr", "4i", 0, 0, 0.3284], ["Sr", "4j", 0.5, 0, 0.1644], ["Ca", "2d", 0.5, 0, 0.5], ["Mg", "4h", 0, 0.2299, 0.5], ["Mg", "8l", 0, 0.2602, 0.162]], "relaxed_in": "r²SCAN", "starting_structure": "a calculated one from the Alexandria database"}, "values": {"sites": {"Sr1": {"Vzz_1e21_V_per_m2": -0.92, "asymmetry": 0.27, "isotope": "87Sr", "quadrupole_coupling_size_MHz": 6.79, "highest_NQR_line_MHz": 1.13}, "Sr2": {"Vzz_1e21_V_per_m2": null}, "Sr3": {"Vzz_1e21_V_per_m2": null}, "Ca": {"Vzz_1e21_V_per_m2": 0.35, "asymmetry": 0.72, "isotope": "43Ca", "quadrupole_coupling_size_MHz": 0.35, "highest_NQR_line_MHz": 0.071}, "Mg1": {"Vzz_1e21_V_per_m2": -0.13, "asymmetry": 0.54, "Vzz_axis": "along a", "isotope": "25Mg", "quadrupole_coupling_size_MHz": 0.616, "highest_NQR_line_MHz": 0.176}, "Mg2": {"Vzz_1e21_V_per_m2": 0.11, "asymmetry": 0.74, "Vzz_axis": "along a", "isotope": "25Mg", "quadrupole_coupling_size_MHz": 0.517, "highest_NQR_line_MHz": 0.143}}}, "ground_state": {"method": "r²SCAN", "program": "dft", "energy_above_hull_meV_per_atom": 41, "magnetic_order": "none"}, "notes_on_the_results": {"notes": ["In 10²¹ V/m², Vzz comes out as +0.42 (asymmetry 0.49) at Sr2 and −0.39 (asymmetry 0.56) at Sr3. That isn't given as a value, since it changes much with the k-points.", "At Mg1, a coarser mesh of k-points changes the gradient by 16%.", "At Mg2, a coarser mesh of k-points changes the gradient by 16%.", "At Sr1 and Ca, a coarser mesh of k-points may change the gradient by up to a quarter, or by 0.04 × 10²¹ V/m² where it is small."]}, "run_times": {"this_property": ["r²SCAN single point with electric field gradients (12 atoms, 480 k-points): 14 s on 16 vCPUs (AMD EPYC).", "r²SCAN single point with electric field gradients (12 atoms, 192 k-points): 24 s on 4 vCPUs (AMD EPYC).", "Together these used 5.3 vCPU-minutes."]}}